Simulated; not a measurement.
{"formula": "YCuSe2", "space_group": "C2/m", "property": "point defect", "of": {"defect": "Cu vacancy"}, "method": {"name": "r²SCAN supercell at one k-point, searched from several starting structures in PBEsol, corrected for its size, and set against HSE06's band edges", "program": "VASP 6.6.1, with our DFT code for the band edges and the permittivity, and pydefect 0.10.1 for the correction"}, "notes": ["Charges from +1 to −1 were calculated, in a supercell of 48 atoms whose images lie 9.6 Å apart. There, at one mean-value k-point, away from Γ, VASP relaxed five defect structures with PBEsol, and then, with r²SCAN, the best at each charge that the defect held. A relaxation stops, often at its first step in the second functional, once it is predicted to gain under 4 meV more in the first or 8 meV in the second, and that gain is counted. One that runs out of steps may have up to 50 meV left. The size correction (after Kumagai and Oba) uses a static permittivity of 11.2 to 15.9 by axis.", "The remaining notes are on the crystal's structure and ground state.", "r²SCAN puts Cu's and Ag's filled d levels too high, so such a compound's gap is typically 0.6 to 1.1 eV too narrow, and can close."], "values": {"host_band_gap_eV": 1.97, "stable_charges": [0, -1], "transition_levels": [{"charges": "0/-1", "above_valence_band_eV": 0.04, "below_conduction_band_eV": 1.93, "kind": "shallow acceptor"}], "formation_energy_with_fermi_level_at_valence_band_top_eV": {"0": 0.81, "-1": 0.85}, "formation_energy_with_fermi_level_in_mid_gap_eV": -0.14, "growth_for_these_energies": {"favours_the_defect": "most", "chemical_potentials_from_elements_at_0_K_eV": {"Cu": 0.0}, "in_equilibrium_with": ["elemental Cu"]}}, "structure": {"cell": {"a": 14.556, "b": 4.07, "c": 7.088, "beta": 117.98}, "sites": [["Y", "4i", 0.2496, 0, 0.255], ["Cu", "4i", 0.0642, 0, 0.4056], ["Se", "4i", 0.1267, 0, 0.7954], ["Se", "4i", 0.3805, 0, 0.7058]], "relaxed_in": "r²SCAN", "starting_structure": "a guess, made by putting other elements into another crystal's structure, and relaxing or resizing it with learned potentials"}, "ground_state": {"method": "r²SCAN", "program": "our DFT code", "energy_above_hull_meV_per_atom": 3, "magnetic_order": "none"}, "notes_on_the_results": {"notes": ["Aligned by the mean electrostatic potential, HSE06's valence-band top lies 0.46 eV below r²SCAN's, and its conduction-band bottom 0.09 eV above r²SCAN's, whose gap is 1.42 eV with the supercell's settings. Unless it is said below, a deep level stays put while those edges move, so its depth changes by that edge's shift.", "The level (0/−1) is shallow: no deeper state of its hole was found by a search that began in PBEsol, and a hydrogen-like model with a calculated band mass of 0.57 free-electron masses binds it by roughly 0.039 eV.", "At a charge of −1, its 4 nearest Se (at first 2.46 Å away) move by under 0.05 Å on average, and its nearest Cu (at first 2.76 Å away) moves by under 0.05 Å on average.", "These energies put the crystal 3 meV per atom above its competing phases of other formulas, which is within the functional's error, so it is taken as level with them, which narrows the chemical potentials' range or fixes them.", "With the Fermi level less than 1.12 eV below the conduction-band bottom its energy is below zero, so it would form until it had pushed the Fermi level back."], "on_the_method": {"known_error": "This sort of defect wasn't checked systematically, but donors' levels deeper than 0.1 eV were 0.4 eV from measured ones on average, and anion vacancies' 0.6 eV; formation energies were 0.5 eV off for Schottky and Frenkel pairs, nearly all in halides, and a like calculation of neutral oxygen vacancies was 0.8 eV off."}}, "run_times": {"this_property": ["Our DFT code, r²SCAN single point (8 atoms, 48 k-points): 8 s on 4 vCPUs (Intel Xeon).", "Our DFT code, HSE06 single point with band energies (8 atoms, 108 k-points, bands at 2 k-points): 66 s on 16 vCPUs (AMD EPYC).", "Our DFT code, r²SCAN single point with band energies (8 atoms, 108 k-points, bands at 4 k-points): 11 s on 4 vCPUs (Intel Xeon).", "Our DFT code, r²SCAN DFPT Γ-point phonons, permittivity and Born charges with their ground state (8 atoms, 135 k-points, further k-points of its own for the field's response): 59 s on 16 vCPUs (AMD EPYC).", "pydefect, finite-size charge corrections, 4 runs: 2 s each on 4 vCPUs (AMD EPYC), summing to 8 s.", "Its runs, timed or not, include those on the perfect crystal, and any on an element, but not those behind its hull of competing phases."]}}